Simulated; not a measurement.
{"formula": "Zr5Pb3", "space_group": "P6_3/mcm", "property": "relaxed structure and ground state", "method": {"name": "optB88-vdW", "program": "VASP 6.6.1", "in_general": "The crystal is relaxed with density functional theory in VASP, a plane-wave PAW code, using optB88-vdW, a nonlocal van der Waals functional, with spin. DFT starts from a learned potential's guess (PET-MAD or PET-OMat) where that lies near the starting structure, and from the starting structure too where the guess goes far. A few collinear magnetic orders are tried wherever a moment survives, and the relaxation keeps the starting symmetry unless such an order lowers it. All this is at 0 K, for perfectly ordered crystals, without zero-point energy, spin–orbit coupling or a Hubbard U. VASP gives the energies, forces and stresses, and our own optimiser moves the atoms and the cell, with the stress corrected for the finite cutoff."}, "values": {"volume_Å3_per_atom": 23.69, "density_g_per_cm3": 9.44, "formation_energy_eV_per_atom": -0.251, "band_gap_eV": 0.0, "magnetic_order": "none"}, "structure": {"cell": {"a": 8.642, "c": 5.861}, "sites": [["Zr", "4d", "1/3", "2/3", 0], ["Zr", "6g", 0.2456, 0, 0.25], ["Pb", "6g", 0.6096, 0, 0.25]], "relaxed_in": "optB88-vdW", "starting_structure": "a measured one from the Crystallography Open Database", "before_relaxation": {"space_group": "P6_3/mcm", "cell": {"a": 8.529, "c": 5.852}, "sites": [["Zr", "4d", "1/3", "2/3", 0], ["Zr", "6g", 0.25, 0, 0.25], ["Pb", "6g", 0.61, 0, 0.25]]}}, "measured": ["Measured at an unlisted temperature: a = 8.529 Å and c = 5.852 Å (Monatshefte für Chemie 84, 169, 1953; COD 1522609). The relaxed volume is 2.8% larger. In the measured cell, the relaxed fractional coordinates put every atom within 0.04 Å of its measured place."], "notes_on_the_results": {"notes": ["Relaxed Zr₅Pb₃: space group P6_3/mcm, 16 atoms in the primitive cell, 23.69 Å³ per atom, 9.44 g/cm³", "Neighbours: Zr1 has 8 Zr (2 at 2.93 and 6 at 3.63 Å) and 6 Pb at 3.04 Å. Zr2 has 5 Pb (2 at 2.95, 1 at 3.15 and 2 at 3.19 Å) and 10 Zr (4 at 3.62, 4 at 3.63 and 2 at 3.68 Å). Pb has 9 Zr at 2.95 to 3.19 Å and 2 Pb at 3.49 Å.", "Formation energy: −0.251 eV per atom, from hcp Zr (space group P6_3/mmc) and fcc Pb (space group Fm-3m).", "Magnetism: no moments. No lower state came from starting with parallel spins. The first, coarse run had moments, which died in the relaxation.", "Band gap (optB88-vdW): none, so it is a metal. The density of states at the Fermi level, averaged over about 0.1 eV, is 0.68 per eV per atom."]}, "run_times": {"this_calculation": ["VASP, optB88-vdW single point, 4 runs (16 atoms): from 84 s (3×3×3 k-mesh, spin-polarised, light settings) to 3.8 min (175 k-points) on 32 vCPUs, summing to 9.3 min.", "The learned potential PET-OMat, finite-difference Hessian to precondition DFT's relaxation, 3 runs (16 atoms): 7 to 10 s each on 4 vCPUs (AMD EPYC), summing to 26 s.", "VASP, optB88-vdW relaxation, 3 runs (16 atoms, 3 steps): from 9.5 min (80 k-points, spin-polarised) to 39 min (175 k-points) on 32 vCPUs (AMD EPYC), summing to 60 min.", "VASP, optB88-vdW single point with band energies (16 atoms, 175 k-points, bands at 47 k-points): 7.7 min on 32 vCPUs (AMD EPYC).", "Together these used 41 vCPU-hours."]}}